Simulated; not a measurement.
{"series": "abstraction by a radical, as the reaction changes (crystal: 3C-SiC; face: (001)-2×1; cover of the other sites: H; at a surface Si atom)", "what_changes": "the reaction", "about": "These values are gathered from the members' own records, and the series may have further members that aren't given here. A pair of members is compared in the methods that have both. The methods disagree on it if two put it in opposite orders, each by more than any stated margin, and it's otherwise too close to tell if one is within that margin. Signs are counted likewise. A percentage is null where the mean size is within the margin. Agreement between methods doesn't show that they're right.", "quantities": [{"quantity": "the barrier from the lowest earlier minimum on the surface to the saddle, in eV", "methods_and_checks": ["Plane-wave PAW DFT on slabs in the DFT code, with no zero-point terms. A learned potential proposed the structures, r²SCAN+rVV10 converged them, and any other method is a single point on those. This sort of step missed our check against measurements. Against 3 measured activation energies for an H atom to take hydrogen from silicon or diamond, with zero-point terms added and the lowest of our mechanisms for each, r²SCAN+rVV10 was off by 0.15 eV on average (131% of their mean size), and too low in each. Most of that error is diamond's, as silicon has almost no barrier. RPBE has no dispersion term, so can put a state that dispersion binds, as it does a large adsorbed molecule, far too high. The methods' agreement is therefore also counted without it."], "members": [{"member": "CH₃(g) + H* → CH₄(g)", "r²SCAN+rVV10": 0.18, "HSE06-D3(BJ)": 0.17, "rev-vdW-DF2": 0.09, "RPBE": 0.12, "ωB97M-V": 0.33}, {"member": "Cl(g) + H* → HCl(g)", "note": "A path with no barrier was found. "}, {"member": "H(g) + H* → H₂(g)", "note": "A path with no barrier was found."}, {"member": "NH₂(g) + H* → NH₃(g)", "note": "Its own record lists a doubt. The program warned of one of its states in HSE06-D3(BJ).", "r²SCAN+rVV10": 1.79, "HSE06-D3(BJ)": 1.87, "rev-vdW-DF2": 1.76, "RPBE": 1.28}, {"member": "SiH₃(g) + H* → SiH₄(g)", "note": "Its own record lists a doubt.", "r²SCAN+rVV10": 0.19, "HSE06-D3(BJ)": 0.24, "rev-vdW-DF2": 0.13, "RPBE": 0.07, "ωB97M-V": 0.36}], "agreement": {"margin": 0.03, "all methods but RPBE": {"on_each_member's_sign": {"agree": 3, "disagree": 0}, "on_each_pair's_order": {"agree": 2, "disagree": 0, "too_close_to_tell": 1}}, "all methods": {"on_each_member's_sign": {"agree": 3, "disagree": 0}, "on_each_pair's_order": {"agree": 2, "disagree": 1}}, "HSE06-D3(BJ) against r²SCAN+rVV10": {"on_each_member's_sign": {"agree": 3, "disagree": 0}, "on_each_pair's_order": {"agree": 2, "disagree": 0, "too_close_to_tell": 1}, "mean_difference": 0.04, "mean_absolute_difference_as_percent_of_the_mean_size": 6.5, "mean_absolute_difference_in_changes_between_members_as_percent_of_their_mean_size": 5.6}, "rev-vdW-DF2 against r²SCAN+rVV10": {"on_each_member's_sign": {"agree": 3, "disagree": 0}, "on_each_pair's_order": {"agree": 2, "disagree": 0, "too_close_to_tell": 1}, "mean_difference": -0.06, "mean_absolute_difference_as_percent_of_the_mean_size": 8.3, "mean_absolute_difference_in_changes_between_members_as_percent_of_their_mean_size": 3.7}, "ωB97M-V against r²SCAN+rVV10": {"on_each_member's_sign": {"agree": 2, "disagree": 0}, "on_each_pair's_order": {"agree": 0, "disagree": 0, "too_close_to_tell": 1}, "mean_difference": 0.16, "mean_absolute_difference_as_percent_of_the_mean_size": 86.5, "mean_absolute_difference_in_changes_between_members_as_percent_of_their_mean_size": null}, "RPBE against r²SCAN+rVV10": {"on_each_member's_sign": {"agree": 3, "disagree": 0}, "on_each_pair's_order": {"agree": 2, "disagree": 0, "too_close_to_tell": 1}, "mean_difference": -0.23, "mean_absolute_difference_as_percent_of_the_mean_size": 31.9, "mean_absolute_difference_in_changes_between_members_as_percent_of_their_mean_size": 28.0}}}, {"quantity": "the largest rise on the whole way from the reactants to the products, any desorption included, in eV", "methods_and_checks": ["Plane-wave PAW DFT on slabs in the DFT code, with no zero-point terms. A learned potential proposed the structures, r²SCAN+rVV10 converged them, and any other method is a single point on those. This sort of step missed our check against measurements. Against 3 measured activation energies for an H atom to take hydrogen from silicon or diamond, with zero-point terms added and the lowest of our mechanisms for each, r²SCAN+rVV10 was off by 0.15 eV on average (131% of their mean size), and too low in each. Most of that error is diamond's, as silicon has almost no barrier. RPBE has no dispersion term, so can put a state that dispersion binds, as it does a large adsorbed molecule, far too high. The methods' agreement is therefore also counted without it."], "members": [{"member": "CH₃(g) + H* → CH₄(g)", "r²SCAN+rVV10": 0.18, "HSE06-D3(BJ)": 0.17, "rev-vdW-DF2": 0.1, "RPBE": 0.2, "ωB97M-V": 0.33}, {"member": "Cl(g) + H* → HCl(g)", "note": "A path with no barrier was found. The rise from the adsorbed complex is unknown."}, {"member": "H(g) + H* → H₂(g)", "note": "No saddle was found.", "r²SCAN+rVV10": 0.0}, {"member": "NH₂(g) + H* → NH₃(g)", "note": "Its own record lists a doubt. The program warned of one of its states in HSE06-D3(BJ).", "r²SCAN+rVV10": 1.79, "HSE06-D3(BJ)": 1.87, "rev-vdW-DF2": 1.76, "RPBE": 1.28}, {"member": "SiH₃(g) + H* → SiH₄(g)", "note": "Its own record lists a doubt.", "r²SCAN+rVV10": 0.19, "HSE06-D3(BJ)": 0.24, "rev-vdW-DF2": 0.14, "RPBE": 0.18, "ωB97M-V": 0.36}], "agreement": {"margin": 0.03, "all methods but RPBE": {"on_each_member's_sign": {"agree": 3, "disagree": 0}, "on_each_pair's_order": {"agree": 2, "disagree": 0, "too_close_to_tell": 1}}, "all methods": {"on_each_member's_sign": {"agree": 3, "disagree": 0}, "on_each_pair's_order": {"agree": 2, "disagree": 0, "too_close_to_tell": 1}}, "HSE06-D3(BJ) against r²SCAN+rVV10": {"on_each_member's_sign": {"agree": 3, "disagree": 0}, "on_each_pair's_order": {"agree": 2, "disagree": 0, "too_close_to_tell": 1}, "mean_difference": 0.04, "mean_absolute_difference_as_percent_of_the_mean_size": 6.5, "mean_absolute_difference_in_changes_between_members_as_percent_of_their_mean_size": 5.6}, "rev-vdW-DF2 against r²SCAN+rVV10": {"on_each_member's_sign": {"agree": 3, "disagree": 0}, "on_each_pair's_order": {"agree": 2, "disagree": 0, "too_close_to_tell": 1}, "mean_difference": -0.0533, "mean_absolute_difference_as_percent_of_the_mean_size": 7.4, "mean_absolute_difference_in_changes_between_members_as_percent_of_their_mean_size": 3.1}, "ωB97M-V against r²SCAN+rVV10": {"on_each_member's_sign": {"agree": 2, "disagree": 0}, "on_each_pair's_order": {"agree": 0, "disagree": 0, "too_close_to_tell": 1}, "mean_difference": 0.16, "mean_absolute_difference_as_percent_of_the_mean_size": 86.5, "mean_absolute_difference_in_changes_between_members_as_percent_of_their_mean_size": null}, "RPBE against r²SCAN+rVV10": {"on_each_member's_sign": {"agree": 3, "disagree": 0}, "on_each_pair's_order": {"agree": 2, "disagree": 0, "too_close_to_tell": 1}, "mean_difference": -0.167, "mean_absolute_difference_as_percent_of_the_mean_size": 25.0, "mean_absolute_difference_in_changes_between_members_as_percent_of_their_mean_size": 32.9}}}, {"quantity": "the saddle's energy from the gas, in eV", "methods_and_checks": ["Plane-wave PAW DFT on slabs in the DFT code, with no zero-point terms. A learned potential proposed the structures, r²SCAN+rVV10 converged them, and any other method is a single point on those. This sort of step missed our check against measurements. Against 3 measured activation energies for an H atom to take hydrogen from silicon or diamond, with zero-point terms added and the lowest of our mechanisms for each, r²SCAN+rVV10 was off by 0.15 eV on average (131% of their mean size), and too low in each. Most of that error is diamond's, as silicon has almost no barrier. RPBE has no dispersion term, so can put a state that dispersion binds, as it does a large adsorbed molecule, far too high. The methods' agreement is therefore also counted without it."], "members": [{"member": "CH₃(g) + H* → CH₄(g)", "r²SCAN+rVV10": 0.04, "HSE06-D3(BJ)": 0.0, "rev-vdW-DF2": -0.06, "RPBE": 0.2, "ωB97M-V": 0.15}, {"member": "Cl(g) + H* → HCl(g)", "note": "A path with no barrier was found. "}, {"member": "H(g) + H* → H₂(g)", "note": "A path with no barrier was found."}, {"member": "NH₂(g) + H* → NH₃(g)", "note": "Its own record lists a doubt.", "r²SCAN+rVV10": -0.09, "HSE06-D3(BJ)": -0.08, "rev-vdW-DF2": -0.19, "RPBE": 0.06}, {"member": "SiH₃(g) + H* → SiH₄(g)", "note": "Its own record lists a doubt.", "r²SCAN+rVV10": -0.05, "HSE06-D3(BJ)": -0.16, "rev-vdW-DF2": -0.13, "RPBE": 0.18, "ωB97M-V": 0.08}], "agreement": {"margin": 0.03, "all methods but RPBE": {"on_each_member's_sign": {"agree": 1, "disagree": 2}, "on_each_pair's_order": {"agree": 2, "disagree": 1}}, "all methods": {"on_each_member's_sign": {"agree": 0, "disagree": 3}, "on_each_pair's_order": {"agree": 1, "disagree": 1, "too_close_to_tell": 1}}, "HSE06-D3(BJ) against r²SCAN+rVV10": {"on_each_member's_sign": {"agree": 2, "disagree": 0, "too_close_to_tell": 1}, "on_each_pair's_order": {"agree": 2, "disagree": 1}, "mean_difference": -0.0467, "mean_absolute_difference_as_percent_of_the_mean_size": 88.9, "mean_absolute_difference_in_changes_between_members_as_percent_of_their_mean_size": 92.3}, "rev-vdW-DF2 against r²SCAN+rVV10": {"on_each_member's_sign": {"agree": 2, "disagree": 1}, "on_each_pair's_order": {"agree": 3, "disagree": 0}, "mean_difference": -0.0933, "mean_absolute_difference_as_percent_of_the_mean_size": 155.6, "mean_absolute_difference_in_changes_between_members_as_percent_of_their_mean_size": 15.4}, "ωB97M-V against r²SCAN+rVV10": {"on_each_member's_sign": {"agree": 1, "disagree": 1}, "on_each_pair's_order": {"agree": 1, "disagree": 0}, "mean_difference": 0.12, "mean_absolute_difference_as_percent_of_the_mean_size": 266.7, "mean_absolute_difference_in_changes_between_members_as_percent_of_their_mean_size": 22.2}, "RPBE against r²SCAN+rVV10": {"on_each_member's_sign": {"agree": 1, "disagree": 2}, "on_each_pair's_order": {"agree": 2, "disagree": 0, "too_close_to_tell": 1}, "mean_difference": 0.18, "mean_absolute_difference_as_percent_of_the_mean_size": 300.0, "mean_absolute_difference_in_changes_between_members_as_percent_of_their_mean_size": 61.5}}}, {"quantity": "the adsorption energy, in eV", "methods_and_checks": ["Plane-wave PAW DFT on slabs in the DFT code, with no zero-point terms. A learned potential proposed the structures, r²SCAN+rVV10 converged them, and any other method is a single point on those. This sort of step missed our check against measurements. Against 3 measured activation energies for an H atom to take hydrogen from silicon or diamond, with zero-point terms added and the lowest of our mechanisms for each, r²SCAN+rVV10 was off by 0.15 eV on average (131% of their mean size), and too low in each. Most of that error is diamond's, as silicon has almost no barrier. RPBE has no dispersion term, so can put a state that dispersion binds, as it does a large adsorbed molecule, far too high. The methods' agreement is therefore also counted without it."], "members": [{"member": "CH₃(g) + H* → CH₄(g)", "r²SCAN+rVV10": -0.14, "HSE06-D3(BJ)": -0.18, "rev-vdW-DF2": -0.15, "RPBE": 0.08, "ωB97M-V": -0.18}, {"member": "Cl(g) + H* → HCl(g)", "note": "Its own record lists a doubt. In its adsorbed state the surface is already a radical, so the gas has begun to react.", "r²SCAN+rVV10": -1.35, "HSE06-D3(BJ)": -1.29, "rev-vdW-DF2": -1.34, "RPBE": -0.85}, {"member": "NH₂(g) + H* → NH₃(g)", "note": "Its own record lists a doubt. In its adsorbed state the surface is already a radical, so the gas has begun to react. The program warned of one of its states in HSE06-D3(BJ).", "r²SCAN+rVV10": -1.88, "HSE06-D3(BJ)": -1.96, "rev-vdW-DF2": -1.96, "RPBE": -1.22}, {"member": "SiH₃(g) + H* → SiH₄(g)", "note": "Its own record lists a doubt.", "r²SCAN+rVV10": -0.25, "HSE06-D3(BJ)": -0.4, "rev-vdW-DF2": -0.26, "RPBE": 0.11, "ωB97M-V": -0.28}], "agreement": {"margin": 0.03, "all methods but RPBE": {"on_each_member's_sign": {"agree": 4, "disagree": 0}, "on_each_pair's_order": {"agree": 6, "disagree": 0}}, "all methods": {"on_each_member's_sign": {"agree": 2, "disagree": 2}, "on_each_pair's_order": {"agree": 5, "disagree": 0, "too_close_to_tell": 1}}, "HSE06-D3(BJ) against r²SCAN+rVV10": {"on_each_member's_sign": {"agree": 4, "disagree": 0}, "on_each_pair's_order": {"agree": 6, "disagree": 0}, "mean_difference": -0.0525, "mean_absolute_difference_as_percent_of_the_mean_size": 9.1, "mean_absolute_difference_in_changes_between_members_as_percent_of_their_mean_size": 10.6}, "rev-vdW-DF2 against r²SCAN+rVV10": {"on_each_member's_sign": {"agree": 4, "disagree": 0}, "on_each_pair's_order": {"agree": 6, "disagree": 0}, "mean_difference": -0.0225, "mean_absolute_difference_as_percent_of_the_mean_size": 3.0, "mean_absolute_difference_in_changes_between_members_as_percent_of_their_mean_size": 4.3}, "ωB97M-V against r²SCAN+rVV10": {"on_each_member's_sign": {"agree": 2, "disagree": 0}, "on_each_pair's_order": {"agree": 1, "disagree": 0}, "mean_difference": -0.035, "mean_absolute_difference_as_percent_of_the_mean_size": 17.9, "mean_absolute_difference_in_changes_between_members_as_percent_of_their_mean_size": 9.1}, "RPBE against r²SCAN+rVV10": {"on_each_member's_sign": {"agree": 2, "disagree": 2}, "on_each_pair's_order": {"agree": 5, "disagree": 0, "too_close_to_tell": 1}, "mean_difference": 0.435, "mean_absolute_difference_as_percent_of_the_mean_size": 48.1, "mean_absolute_difference_in_changes_between_members_as_percent_of_their_mean_size": 23.1}}}, {"quantity": "the reaction energy, in eV", "methods_and_checks": ["Plane-wave PAW DFT on slabs in the DFT code, with no zero-point terms. A learned potential proposed the structures, r²SCAN+rVV10 converged them, and any other method is a single point on those. This sort of step missed our check against measurements. Against 3 measured activation energies for an H atom to take hydrogen from silicon or diamond, with zero-point terms added and the lowest of our mechanisms for each, r²SCAN+rVV10 was off by 0.15 eV on average (131% of their mean size), and too low in each. Most of that error is diamond's, as silicon has almost no barrier. RPBE has no dispersion term, so can put a state that dispersion binds, as it does a large adsorbed molecule, far too high. The methods' agreement is therefore also counted without it."], "members": [{"member": "CH₃(g) + H* → CH₄(g)", "r²SCAN+rVV10": -0.95, "HSE06-D3(BJ)": -0.97, "rev-vdW-DF2": -1.09, "RPBE": -1.12, "ωB97M-V": -0.91}, {"member": "Cl(g) + H* → HCl(g)", "note": "Its own record lists a doubt.", "r²SCAN+rVV10": -0.88, "HSE06-D3(BJ)": -0.78, "rev-vdW-DF2": -0.91, "RPBE": -0.95}, {"member": "H(g) + H* → H₂(g)", "r²SCAN+rVV10": -0.94, "HSE06-D3(BJ)": -0.75, "rev-vdW-DF2": -1.06, "RPBE": -1.04, "ωB97M-V": -0.74}, {"member": "NH₂(g) + H* → NH₃(g)", "note": "Its own record lists a doubt.", "r²SCAN+rVV10": -1.08, "HSE06-D3(BJ)": -1.08, "rev-vdW-DF2": -1.23, "RPBE": -1.22}, {"member": "SiH₃(g) + H* → SiH₄(g)", "note": "Its own record lists a doubt.", "r²SCAN+rVV10": -0.27, "HSE06-D3(BJ)": -0.21, "rev-vdW-DF2": -0.31, "RPBE": -0.34, "ωB97M-V": -0.23}], "agreement": {"margin": 0.03, "all methods but RPBE": {"on_each_member's_sign": {"agree": 5, "disagree": 0}, "on_each_pair's_order": {"agree": 8, "disagree": 0, "too_close_to_tell": 2}}, "all methods": {"on_each_member's_sign": {"agree": 5, "disagree": 0}, "on_each_pair's_order": {"agree": 8, "disagree": 0, "too_close_to_tell": 2}}, "HSE06-D3(BJ) against r²SCAN+rVV10": {"on_each_member's_sign": {"agree": 5, "disagree": 0}, "on_each_pair's_order": {"agree": 8, "disagree": 0, "too_close_to_tell": 2}, "mean_difference": 0.066, "mean_absolute_difference_as_percent_of_the_mean_size": 9.0, "mean_absolute_difference_in_changes_between_members_as_percent_of_their_mean_size": 30.8}, "rev-vdW-DF2 against r²SCAN+rVV10": {"on_each_member's_sign": {"agree": 5, "disagree": 0}, "on_each_pair's_order": {"agree": 9, "disagree": 0, "too_close_to_tell": 1}, "mean_difference": -0.096, "mean_absolute_difference_as_percent_of_the_mean_size": 11.7, "mean_absolute_difference_in_changes_between_members_as_percent_of_their_mean_size": 20.1}, "ωB97M-V against r²SCAN+rVV10": {"on_each_member's_sign": {"agree": 3, "disagree": 0}, "on_each_pair's_order": {"agree": 2, "disagree": 0, "too_close_to_tell": 1}, "mean_difference": 0.0933, "mean_absolute_difference_as_percent_of_the_mean_size": 13.0, "mean_absolute_difference_in_changes_between_members_as_percent_of_their_mean_size": 23.5}, "RPBE against r²SCAN+rVV10": {"on_each_member's_sign": {"agree": 5, "disagree": 0}, "on_each_pair's_order": {"agree": 9, "disagree": 0, "too_close_to_tell": 1}, "mean_difference": -0.11, "mean_absolute_difference_as_percent_of_the_mean_size": 13.3, "mean_absolute_difference_in_changes_between_members_as_percent_of_their_mean_size": 16.0}}}]}